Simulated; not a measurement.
{"film": "Ru", "face": "Ru(0001)", "precursor": "Ru(dmbd)(CO)3", "co_reactants": ["NH3", "H2"], "abbreviations": {"dmbd": "2,3-dimethylbutadiene, C6H10"}, "about": "A calculated cycle of thermal atomic layer deposition (ALD), in growth on one face of the film itself, so it says nothing of nucleation on another material. Its values are calculated, and use a measurement only where they say so. The precursor and the process may never have been tried, and volatility wasn't calculated. * marks an adsorbed species, (g) a gas and (s) a solid. Formulas show which atoms are joined, and no multiple bonds.", "caveat": "In rev-vdW-DF2's tests of this slab with Cl, CO and an adatom, a finer k-mesh than the energies' moved an energy of adsorption by up to 0.01 eV (0.5%), a wider cell (where the site was the same) by 0.01 eV (0.6%), and more held layers by 0.07 eV (3.3%), where the percentages are of those energies' mean size.", "series": ["Thermal ALD on Ru(0001) with NH3 and then H2, in which the metal's precursor changes", "Thermal ALD on Ru(0001) from Ru(dmbd)(CO)3, in which the co-reactant changes", "Thermal ALD from Ru(dmbd)(CO)3 and NH3 and then H2, in which the film or its face changes"], "conditions": "Ru(dmbd)(CO)3 at 10 Pa for 2 s, then NH3 at 100 Pa for 10 s, then H2 at 100 Pa for 10 s, each followed by 5 s in vacuum.", "method": {"slab": "The slab was cut from the crystal at rev-vdW-DF2's lattice (a = 2.711, c = 4.276 Å), and is 6.4 Å thick, with its lowest 50% of atoms held.", "dft": "Plane-wave PAW DFT in our DFT code. Each adsorbed fragment and each step was calculated alone on a slab about 11 to 14 Å wide. Learned potentials proposed poses and paths, and rev-vdW-DF2 gave the structures and the adsorbates' harmonic vibrations. r²SCAN+rVV10, optB88-vdW and RPBE are single points on those. optB88-vdW is close kin to rev-vdW-DF2, so their agreement shows little. RPBE has no dispersion, and can leave a molecule unbound on those structures, which acts as a false barrier to its landing, so its kinetics means little for bulky precursors.", "network": "The steps were listed by rule: the loss of each ligand, the scissions of small fragments, chosen transfers of H and of ligands, and the ways to volatile products. A step outside that list may be faster. A metal complex or silane that any of our cycles doses is taken only in the pose in which it lands, even where a step makes it on the face. Some have a form that is lower by 0.2 to about 2 eV, so such a step can be far too slow. A larger ligand breaks down only by the one or two routes that a rough search with the learned potential PET-MAD found easiest, and takes H in one order. That choice matters: for one Ru precursor, adding other cycles' carbon fragments cut the growth 7 to 600 times, and the precursor's own deposition thousands of times.", "rates": "Harmonic transition-state theory, on the adsorbates' own modes less a saddle's lowest, with those under 50 cm⁻¹ raised to that, and ideal gases with their full entropy. There's no tunnelling, and equivalent paths count once. Diffusion and a molecule's landing in its adsorbed state are assumed to have no barrier. An atom joins or leaves a solid, with no barrier, as a bare adatom. On a flat face a lone one usually lies well above the solid, so the last ligand may leave more easily at a real step or island. A metal atom can also do so with one of the face's O, as at a kink, and in a further run with one halogen. Either can give etching, which may or may not be real. Where DFT's layers of a compound film's own elements, or of Al or Zn, gather into islands, atoms also pass straight between those and the solids, which can speed etching as well as growth, though a step's values are a lone adatom's. Other atoms first have to leave theirs.", "simulation": "Our own mean-field rate equations, with 15 sites a nm² and nothing fitted to measurements, ran from the clean face for up to 100 cycles. Residues can go on building up for thousands, so even a growth that isn't marked as still changing may later fall, or stop. By-products never return, one with a metal, Si or B but no C or H leaves no faster than its vapour pressure in that functional allows (where it isn't also a reactant, and the calculated solids and 100 Pa of O2 can make it up; RPBE's is often many powers of ten above the others', and can give false etching), and the face keeps its structure. In a cycle, residues stay on top and block the face, and a solid that their chemical potentials favour is only noted. The precursor was also run by itself, on the steps that all its cycles on this face share, and once more with its metal's carbides, nitrides, oxides and phosphides free to grow and one atomic layer of the film within reach. Any carbon of its own can also become graphite, with no barrier, in a third such run, and in no other. In those three its own O, and its N except on a nitride, are crowded as its other fragments are. No other solid has a surface of its own, so the model can miss the growth of an oxide that ends a real window. The cycles ended sooner only where they repeated exactly, or were very slow to integrate. Any others are marked as still changing if their deposit varied by over 5% plus 0.005 atoms a nm² in the last 30, unless they swing. A swing's mean can depend on the time steps. Bare foreign adatoms that are under 1e-20 a site name no solid, unless the face also holds islands of them, or bare carbon chains.", "crowding": "A fragment's binding weakens as in DFT's layers of it, or of one with the same two or more atoms other than H, and steeply beyond the densest, which a small cell can make too sharp for a large ligand. Any other, and NH3, is raised by the layer's spreading pressure times its van der Waals footprint, and if it's volatile by at most its binding. Any attraction in DFT's layers is left out, unless single atoms gather into islands. A gas with a calculated vapour pressure counts as volatile above 1e-4 Pa, a sharp switch that can itself start or stop the growth. Only this cycle's own layers lend their curves, so another cycle on this face may crowd the same fragment differently. A molecule that may lie on top of the layer takes almost no room, so one that evaporates slowly can pile up past a layer. A metal complex's saddle is raised as its reactants are, and any other by the mean of its two sides. There are no hydrogen bonds between unlike species, so NH3 and H2O are hindered too much. In 5678 of our rev-vdW-DF2 calculations of a fragment or a saddle in a layer of another, made after this rule was chosen, the mean rise was 0.52 eV, and 0.80 eV by this rule, whose mean error was 0.50 eV (77% of the rises' mean size). 40% of those layers were of O, CO, Cl or F, and 75% on pure metals. A full layer can jam, since a step's products need their whole size in it, which can give a false lack of growth. Growth can be very sensitive to those sizes: making one residue 7% smaller cut one cycle's a hundredfold, and giving fragments that differ only in H their own sizes, in place of one, moved some onsets by over 200 K, in several functionals alike. The model also assumes that H crowds only H, that bare metal atoms crowd only each other, that a co-reactant's own O, N, halogen, Si, B, Al or Zn species crowd only each other (but for O beside a halide or oxide precursor), and that all the rest crowd each other. In DFT's layers those groups do crowd each other. The assumption stands in for a real layer's defects and for reactions on top of it, so the groups' amounts can add up to more than a real face holds. One further run has a single group. Where a layer was calculated in two cells, and its lone fragment binds more strongly in the wider one than in the narrower, that gain is left out, as is any smaller repulsion."}, "checks_against_measurements": ["This model missed our pass mark against published processes (70% of each outcome right, and temperatures within 50 K, better than guessing their median and 75% in order). So did an earlier version, whose cases guided its changes. It ran at its own doses, on flat faces, and is fitted to no case, but wasn't built blind to any. Growth counted, self-limited or not, at any temperature that the paper tried, unless one foreign solid stayed favoured. The figures are rev-vdW-DF2's. Its new cases are too few for a pass. Of 6 processes that grew the metal, it grew it in 3, but all of those are just old cases with one more dose. In 6 that grew an oxide or a nitride, it grew no metal, but nothing else either. For 7 precursors, its temperatures of decomposition were a mean 219 K from the published ones (42% of the absolute temperature; +162 K with its sign), or 120 K (23%; +40 K) if their carbon can become graphite, against 85 K for guessing their median. Many of the published ones are only upper bounds, and one is disputed. On the old cases, which are no test of the changes, it grew the metal in 19 of the 24 that did (RPBE in 4, and rev-vdW-DF2 in 2 if every adsorbate crowds every other), and wrongly in 3 of the 11 that didn't. It was off by 78 K (16%; +58 K) in 18 lowest reported temperatures of growth, against 47 K for guessing, and by 267 K (50%; +255 K) in 8 of decomposition, or 126 K (24%; +37 K) with graphite, against 86 K. Temperatures outside 50 to 650 °C count as those ends, and without graphite 9 of the 15 precursors didn't decompose below 650 °C. Most of the processes that grew the metal burn the ligands of Ru, Rh or Ir, and none confirms the model's growth from a chloride, or of a silicide or an aluminide.", "Against the tabulated enthalpies of 26 whole reactions of 12 precursors (halides, carbonyls and RuO₄), for each molecule of precursor, the mean absolute error was 1.57 eV (47% of the mean size) in rev-vdW-DF2, 1.59 (47%) in r²SCAN+rVV10, 1.94 (57%) in optB88-vdW and 1.76 (52%) in RPBE. Every one was too far uphill in every method, so the methods' spread doesn't show this error. VASP repeated three of them in all but RPBE, and was a further 0.05 to 0.36 eV uphill (2% to 13% of the error). In rev-vdW-DF2, 93 differences between them of over 0.3 eV (5.1 on average) were 15% off, and 95% had the right sign. So rev-vdW-DF2 missed our pass mark (0.5 eV and 15%). For 3 that burn two precursors' ligands, the mean absolute error was 5.53 eV (8.9% of the mean size) in rev-vdW-DF2, 4.46 (7.1%) in r²SCAN+rVV10, 5.67 (9.1%) in optB88-vdW and 4.88 (7.8%) in RPBE. So rev-vdW-DF2 missed our pass mark (the same).", "Against 15 barriers of small molecules on Ru, Rh, Ir and NiAl, derived from measurements (three are those of functionals that match molecular beams, one of them RPBE), the mean absolute error was 0.41 eV (46% of the mean size) in rev-vdW-DF2, 0.50 (55%) in r²SCAN+rVV10, 0.35 (39%) in optB88-vdW and 0.16 (18%) in RPBE. On average rev-vdW-DF2 put the 7 from the gas 0.56 eV (77%) too low, the 5 splittings on the surface 0.29 eV (31%) too low and the 3 recombinations 0.28 eV (22%) too high. In rev-vdW-DF2, 29 differences between them of over 0.2 eV (0.87 on average) were 58% off, and 86% had the right sign. So rev-vdW-DF2 missed our pass mark (0.2 eV and 25%, with differences under 50% off and 85% right in sign). RPBE met it. Trends between faces are barely tested. No measured case had a halogen, a precursor or a large ligand, or was on Mo or a silicide.", "Against 9 binding energies of H, O and small molecules on Ru, Rh and Ir, derived from measurements, the mean absolute error was 0.33 eV (29% of the mean size) in rev-vdW-DF2, 0.49 (43%) in r²SCAN+rVV10, 0.33 (29%) in optB88-vdW and 0.29 (25%) in RPBE. In rev-vdW-DF2, all of them were too strong. RPBE's error is mostly that of NH₃ and two alkanes, which it binds too weakly or not at all. In rev-vdW-DF2, 7 differences between them of over 0.2 eV (0.61 on average) were 25% off, and 100% had the right sign. So rev-vdW-DF2 missed our pass mark (0.2 eV and 25%, with differences under 50% off and 85% right in sign). Trends between faces are barely tested. No measured case had a halogen, a precursor or a large ligand, or was on Mo or a compound."], "this_network": {"fragments": 72, "steps": {"with a saddle": 103, "with no saddle on their lowest proposed path": 4, "with an estimated top": 3}, "layers": 17}, "how_steps_are_given": "Each functional's list is the reaction energy and the barrier (electronic, in eV), and log10 of the rate constant per second at 200, 300 and 400 °C. All are for the bare face, and count from reactants that lie apart, so crowding changes them. A rate is the constant times each reactant's coverage, and a landing's is for one site at its dose's pressure. The bonds and the prefactor are rev-vdW-DF2's, and the prefactor goes with the electronic barrier at 300 °C. The lists of fastest steps rank only scissions, chosen transfers and desorption, and not additions or most other reverse steps, which may be faster.", "cycle": {"simulation": "rev-vdW-DF2's at 400 °C", "outcome": "self-limited growth", "its last cycle's balance for each Ru atom, to two figures, without traces but with side reactions, which an endless supply of gas can make huge": "Ru(dmbd)(CO)3(g) + 5.9 NH3(g) → Ru(s) + 0.1 C2H2(g) + 5.8 HCN(g) + 3 CO(g) + 11 H2(g) + 0.049 N2(g)", "route": "One closed route along that cycle's net flows, for one unit of Ru. Others run beside it, so its net reaction needn't be the balance. On balance this route takes up no H2.", "net": {"reaction": "Ru(dmbd)(CO)3(g) + 6 NH3(g) → Ru(s) + 6 HCN(g) + 3 CO(g) + 11 H2(g)", "electronic energy, and free energy at 200, 300 and 400 °C with each gas at 1 bar, in eV": {"rev-vdW-DF2": [16.32, 5.31, 3.57, 1.82], "r²SCAN+rVV10": [18.08, 7.07, 5.34, 3.58], "optB88-vdW": [15.61, 4.6, 2.87, 1.11], "RPBE": [15.17, 4.16, 2.42, 0.66]}, "agreement": "The functionals agree on the sign at 300 °C, where they differ by up to 2.92 eV, or 82% of its mean size.", "by_other_methods": {"about": "Enthalpy at 298 K, partly from measurement. The gases and the solid's free atoms are in each method, in Gaussians, with rev-vdW-DF2's vibrations. The atoms condense by their elements' measured enthalpies of sublimation (CRC Handbook, 2000), and a compound forms from its elements in rev-vdW-DF2. It has no spin–orbit coupling, whose lowering of a heavy atom would put deposition further downhill. No rate or simulation uses it. Against the tabulated enthalpies of 12 reductions of gaseous halides and oxides by H₂, the mean absolute error was 0.46 eV (20% of the mean size) in ωB97M-V, 0.55 (23%) in ωB97M(2) and 0.35 (15%) in CCSD(T). So ωB97M-V missed our pass mark (0.5 eV and 15%). On the 26 reactions by which the slabs' methods were checked, the mean absolute error was 0.72 eV (21% of the mean size) in ωB97M-V, 0.85 (25%) in ωB97M(2) and 0.32 (9.4%) in CCSD(T). On the 3 that burn ligands, the mean absolute error was 1.68 eV (2.7% of the mean size) in ωB97M-V, 1.68 (2.7%) in ωB97M(2) and 0.32 (2.1%) in CCSD(T) (on the 1 that gave a value). No scored case had Rh or Ir.", "enthalpy_at_25_°C_eV": {"CCSD(T)": 12.42, "ωB97M-V": 12.8, "ωB97M(2)": 13.2}}}, "doses": [{"dose": "Ru(dmbd)(CO)3", "sum": "Ru(dmbd)(CO)3(g) → Ru(s) + CH3C(C)CCH* + 3 CO(g) + 3 H2(g) + 1/2 C2*", "steps": [{"step": "Ru(dmbd)(CO)3(g) → Ru(dmbd)(CO)3*", "rev-vdW-DF2": [-3.77, 0.0, 3.7, 3.7, 3.6], "r²SCAN+rVV10": [-4.39, 0.0, 3.7, 3.7, 3.6], "optB88-vdW": [-3.63, 0.0, 3.7, 3.7, 3.6], "RPBE": [-0.92, 0.0, 3.7, 3.7, 3.6]}, {"step": "Ru(dmbd)(CO)3* → Ru(CH3C(CH)C(CH2)CH3)(CO)3* + H*", "note": "Its top is the highest of several saddles.", "rev-vdW-DF2": [-0.33, 0.28, 12.8, 12.9, 13.0], "r²SCAN+rVV10": [-0.41, 0.17, 13.0, 13.1, 13.1], "optB88-vdW": [-0.18, 0.41, 11.4, 11.7, 12.0], "RPBE": [-0.36, 0.57, 9.6, 10.3, 10.8], "bonds_at_the_saddle": "C–H 1.59 Å", "log10_prefactor": 15.3}, {"step": "Ru(CH3C(CH)C(CH2)CH3)(CO)3* → Ru(CO)3* + CH3C(CH)C(CH2)CH3*", "rev-vdW-DF2": [-0.63, 0.07, 11.8, 12.0, 12.1], "r²SCAN+rVV10": [-0.69, 0.11, 11.4, 11.6, 11.8], "optB88-vdW": [-0.53, 0.0, 12.7, 12.7, 12.7], "RPBE": [-0.53, 0.0, 13.0, 13.1, 13.1], "bonds_at_the_saddle": "Ru–C 2.80 Å", "log10_prefactor": 12.6}, {"step": "CH3C(CH)C(CH2)CH3* → CH3C(C)C(CH2)CH3* + H*", "rev-vdW-DF2": [-0.33, 0.25, 11.4, 11.7, 12.0], "r²SCAN+rVV10": [-0.37, 0.25, 11.4, 11.8, 12.0], "optB88-vdW": [-0.31, 0.27, 11.2, 11.6, 11.8], "RPBE": [-0.33, 0.25, 11.4, 11.7, 12.0], "bonds_at_the_saddle": "C–H 1.59 Å", "log10_prefactor": 13.9}, {"step": "CH3C(C)C(CH2)CH3* → CH3C(C)C(CH)CH3* + H*", "rev-vdW-DF2": [-0.56, 0.18, 12.2, 12.4, 12.5], "r²SCAN+rVV10": [-0.62, 0.16, 12.5, 12.6, 12.7], "optB88-vdW": [-0.47, 0.27, 11.3, 11.6, 11.9], "RPBE": [-0.53, 0.21, 11.9, 12.1, 12.3], "bonds_at_the_saddle": "C–H 1.49 Å", "log10_prefactor": 14.0}, {"step": "CH3C(C)C(CH)CH3* → CH3C(C)CCH3* + CH*", "rev-vdW-DF2": [0.05, 0.79, 4.9, 6.4, 7.4], "r²SCAN+rVV10": [-0.07, 0.83, 4.5, 6.0, 7.1], "optB88-vdW": [0.05, 0.81, 4.8, 6.2, 7.3], "RPBE": [0.14, 0.83, 4.5, 6.0, 7.1], "bonds_at_the_saddle": "C–C 1.94 Å", "log10_prefactor": 13.3}, {"step": "Ru(CO)3* → Ru(CO)2* + CO*", "note": "Its top isn't a converged saddle, but is held where a learned potential's was.", "rev-vdW-DF2": [-0.11, 0.21, 11.0, 11.3, 11.6], "r²SCAN+rVV10": [-0.18, 0.24, 10.7, 11.1, 11.4], "optB88-vdW": [-0.08, 0.23, 10.8, 11.2, 11.5], "RPBE": [-0.05, 0.26, 10.4, 10.9, 11.2], "log10_prefactor": 13.2}, {"step": "CH3C(C)CCH3* → CH3C(C)CCH2* + H*", "rev-vdW-DF2": [-0.33, 0.33, 10.5, 10.9, 11.2], "r²SCAN+rVV10": [-0.35, 0.35, 10.2, 10.7, 11.1], "optB88-vdW": [-0.26, 0.41, 9.7, 10.2, 10.7], "RPBE": [-0.22, 0.42, 9.6, 10.2, 10.6], "bonds_at_the_saddle": "C–H 1.55 Å", "log10_prefactor": 13.8}, {"step": "CH3C(C)CCH2* → CH3C(C)CCH* + H*", "rev-vdW-DF2": [-0.32, 0.38, 10.3, 10.9, 11.2], "r²SCAN+rVV10": [-0.39, 0.34, 10.7, 11.2, 11.5], "optB88-vdW": [-0.21, 0.48, 9.3, 10.0, 10.5], "RPBE": [-0.26, 0.42, 9.9, 10.5, 10.9], "bonds_at_the_saddle": "C–H 1.52 Å", "log10_prefactor": 14.2}, {"step": "Ru(CO)2* → Ru(CO)* + CO*", "rev-vdW-DF2": [0.18, 0.41, 9.1, 9.9, 10.5], "r²SCAN+rVV10": [0.25, 0.51, 8.0, 9.0, 9.7], "optB88-vdW": [0.07, 0.33, 10.0, 10.6, 11.1], "RPBE": [-0.23, 0.13, 12.1, 12.4, 12.6], "bonds_at_the_saddle": "Ru–O 3.27 Å", "log10_prefactor": 13.5}, {"step": "Ru(CO)* → Ru* + CO*", "rev-vdW-DF2": [-0.19, 0.27, 10.0, 10.5, 10.9], "r²SCAN+rVV10": [-0.21, 0.27, 9.9, 10.5, 10.8], "optB88-vdW": [-0.22, 0.26, 10.1, 10.5, 10.9], "RPBE": [-0.22, 0.31, 9.6, 10.2, 10.6], "bonds_at_the_saddle": "Ru–C 2.84 Å", "log10_prefactor": 12.9}, {"step": "CO* → CO(g)", "times": "3", "rev-vdW-DF2": [2.03, 2.03, -5.3, -1.7, 0.8], "r²SCAN+rVV10": [2.22, 2.22, -7.3, -3.4, -0.6], "optB88-vdW": [1.99, 1.99, -4.8, -1.3, 1.1], "RPBE": [1.65, 1.65, -1.2, 1.7, 3.7], "log10_prefactor": 16.2}, {"step": "2 CH* → C2H2*", "times": "1/2", "rev-vdW-DF2": [0.42, 1.22, -0.2, 2.1, 3.7], "r²SCAN+rVV10": [0.53, 1.34, -1.6, 1.0, 2.7], "optB88-vdW": [0.45, 1.23, -0.4, 2.0, 3.6], "RPBE": [0.38, 1.17, 0.3, 2.5, 4.1], "bonds_at_the_saddle": "C–C 2.09 Å", "log10_prefactor": 12.8}, {"step": "C2H2* → CHC* + H*", "times": "1/2", "rev-vdW-DF2": [-0.07, 0.68, 7.3, 8.3, 9.1], "r²SCAN+rVV10": [-0.15, 0.65, 7.6, 8.6, 9.4], "optB88-vdW": [-0.02, 0.73, 6.7, 7.9, 8.8], "RPBE": [-0.01, 0.74, 6.6, 7.8, 8.7], "bonds_at_the_saddle": "C–H 1.59 Å", "log10_prefactor": 14.3}, {"step": "CHC* → C2* + H*", "times": "1/2", "rev-vdW-DF2": [0.48, 1.31, 0.7, 2.9, 4.5], "r²SCAN+rVV10": [0.42, 1.31, 0.7, 2.9, 4.5], "optB88-vdW": [0.52, 1.35, 0.3, 2.6, 4.2], "RPBE": [0.55, 1.37, 0.0, 2.4, 4.0], "bonds_at_the_saddle": "C–H 1.60 Å", "log10_prefactor": 14.4}, {"step": "2 H* → H2*, with no saddle by assumption", "times": "3", "note": "Many starts of H2* fell apart as they relaxed on the learned potential PET-MAD, so the simulation lets it split and rejoin with no saddle, beside any path that has one. DFT didn't test that.", "reaction_energy_eV": {"rev-vdW-DF2": 0.71, "r²SCAN+rVV10": 0.77, "optB88-vdW": 0.67, "RPBE": 0.66}}, {"step": "H2* → H2(g)", "times": "3", "rev-vdW-DF2": [0.52, 0.52, 9.1, 9.9, 10.5], "r²SCAN+rVV10": [0.69, 0.69, 7.3, 8.5, 9.3], "optB88-vdW": [0.44, 0.44, 9.9, 10.6, 11.1], "RPBE": [0.28, 0.28, 11.6, 12.0, 12.3], "log10_prefactor": 14.5}, {"step": "Ru* → Ru(s)", "reaction_energy_eV": {"rev-vdW-DF2": -1.34, "r²SCAN+rVV10": -1.37, "optB88-vdW": -1.26, "RPBE": -1.24}}]}, {"dose": "NH3", "sum": "CH3C(C)CCH* + 6 NH3(g) + 1/2 C2* → 6 HCN(g) + 8 H2(g)", "steps": [{"step": "CH3C(C)CCH* → CH3CC* + CHC*", "rev-vdW-DF2": [0.06, 1.25, 0.7, 2.9, 4.5], "r²SCAN+rVV10": [-0.05, 1.25, 0.6, 2.9, 4.5], "optB88-vdW": [0.12, 1.32, 0.0, 2.3, 4.0], "RPBE": [0.09, 1.33, -0.2, 2.2, 3.9], "bonds_at_the_saddle": "C–C 1.92 Å", "log10_prefactor": 13.9}, {"step": "CH3CC* → CH3C* + C*", "rev-vdW-DF2": [-0.33, 0.95, 3.1, 4.8, 6.0], "r²SCAN+rVV10": [-0.43, 0.98, 2.9, 4.6, 5.9], "optB88-vdW": [-0.35, 0.95, 3.2, 4.9, 6.1], "RPBE": [-0.28, 0.96, 3.0, 4.7, 5.9], "bonds_at_the_saddle": "C–C 2.07 Å", "log10_prefactor": 13.2}, {"step": "CH3C* → CH2C* + H*", "rev-vdW-DF2": [-0.1, 0.47, 8.3, 8.9, 9.4], "r²SCAN+rVV10": [-0.18, 0.42, 8.8, 9.3, 9.8], "optB88-vdW": [-0.01, 0.56, 7.3, 8.1, 8.7], "RPBE": [0.08, 0.64, 6.5, 7.5, 8.2], "bonds_at_the_saddle": "C–H 1.61 Å", "log10_prefactor": 13.1}, {"step": "CH2C* → CHC* + H*", "rev-vdW-DF2": [-0.1, 0.81, 6.2, 7.5, 8.4], "r²SCAN+rVV10": [-0.18, 0.77, 6.6, 7.8, 8.7], "optB88-vdW": [0.03, 0.94, 4.8, 6.3, 7.4], "RPBE": [0.05, 0.93, 4.9, 6.4, 7.4], "bonds_at_the_saddle": "C–H 1.48 Å", "log10_prefactor": 14.6}, {"step": "NH3(g) → NH3*", "times": "6", "rev-vdW-DF2": [-1.19, 0.0, 5.3, 5.2, 5.2], "r²SCAN+rVV10": [-1.3, 0.0, 5.3, 5.2, 5.2], "optB88-vdW": [-1.17, 0.0, 5.3, 5.2, 5.2], "RPBE": [-0.64, 0.0, 5.3, 5.2, 5.2]}, {"step": "NH3* → NH2* + H*", "times": "6", "rev-vdW-DF2": [-0.18, 1.21, 1.0, 3.0, 4.4], "r²SCAN+rVV10": [-0.24, 1.24, 0.7, 2.8, 4.2], "optB88-vdW": [-0.12, 0.4, 2.5, 3.9], "RPBE": [-0.01, 1.36, -0.6, 1.7, 3.2], "bonds_at_the_saddle": "N–H 1.42 Å", "log10_prefactor": 13.7}, {"step": "NH2* → NH* + H*", "times": "6", "rev-vdW-DF2": [-0.68, 0.69, 7.2, 8.2, 9.0], "r²SCAN+rVV10": [-0.77, 0.69, 7.2, 8.2, 9.0], "optB88-vdW": [-0.62, 0.75, 6.6, 7.7, 8.5], "RPBE": [-0.55, 0.79, 6.1, 7.3, 8.2], "bonds_at_the_saddle": "N–H 1.36 Å", "log10_prefactor": 14.3}, {"step": "NH* → H* + N*", "times": "6", "rev-vdW-DF2": [-0.18, 1.07, 3.3, 5.1, 6.3], "r²SCAN+rVV10": [-0.25, 1.1, 3.0, 4.8, 6.1], "optB88-vdW": [-0.13, 1.12, 2.9, 4.7, 6.0], "RPBE": [-0.15, 1.09, 3.2, 5.0, 6.2], "bonds_at_the_saddle": "N–H 1.44 Å", "log10_prefactor": 14.5}, {"step": "CHC* → CH* + C*", "times": "5/2", "rev-vdW-DF2": [-0.3, 1.04, 2.1, 3.9, 5.3], "r²SCAN+rVV10": [-0.41, 1.07, 1.8, 3.7, 5.1], "optB88-vdW": [-0.32, 1.03, 2.2, 4.0, 5.4], "RPBE": [-0.26, 1.05, 2.0, 3.9, 5.2], "bonds_at_the_saddle": "C–C 2.12 Å", "log10_prefactor": 13.1}, {"step": "CH* → C* + H*", "times": "5/2", "rev-vdW-DF2": [0.05, 0.84, 5.2, 6.6, 7.6], "r²SCAN+rVV10": [-0.04, 0.82, 5.4, 6.8, 7.8], "optB88-vdW": [0.11, 0.9, 4.6, 6.1, 7.2], "RPBE": [0.12, 0.9, 4.7, 6.2, 7.2], "bonds_at_the_saddle": "C–H 1.62 Å", "log10_prefactor": 14.1}, {"step": "C2* + H* → CHC*", "times": "1/2", "rev-vdW-DF2": [-0.48, 0.82, 4.7, 6.3, 7.4], "r²SCAN+rVV10": [-0.42, 0.89, 4.1, 5.7, 6.9], "optB88-vdW": [-0.52, 0.83, 4.7, 6.3, 7.3], "RPBE": [-0.55, 0.82, 4.8, 6.3, 7.4], "bonds_at_the_saddle": "C–H 1.60 Å", "log10_prefactor": 13.5}, {"step": "C* + N* → CN*", "times": "6", "rev-vdW-DF2": [0.95, 2.32, -10.8, -6.6, -3.6], "r²SCAN+rVV10": [1.06, 2.52, -13.0, -8.4, -5.1], "optB88-vdW": [0.9, 2.32, -10.9, -6.6, -3.6], "RPBE": [0.79, 2.24, -10.0, -5.8, -2.9], "bonds_at_the_saddle": "C–N 1.90 Å", "log10_prefactor": 13.8}, {"step": "CN* + H* → HCN*", "times": "6", "rev-vdW-DF2": [0.1, 0.85, 4.3, 5.9, 7.0], "r²SCAN+rVV10": [0.2, 0.9, 3.7, 5.4, 6.6], "optB88-vdW": [0.11, 0.86, 4.2, 5.8, 6.9], "RPBE": [0.16, 0.84, 4.4, 6.0, 7.1], "bonds_at_the_saddle": "C–H 1.47 Å", "log10_prefactor": 13.4}, {"step": "HCN* → HCN(g)", "times": "6", "rev-vdW-DF2": [2.05, 2.05, -4.6, -0.9, 1.7], "r²SCAN+rVV10": [2.3, 2.3, -7.3, -3.1, -0.2], "optB88-vdW": [1.86, 1.86, -2.7, 0.7, 3.1], "RPBE": [1.21, 1.21, 4.3, 6.4, 8.0], "log10_prefactor": 17.1}, {"step": "2 H* → H2*, with no saddle by assumption", "times": "8", "values": "as above"}, {"step": "H2* → H2(g)", "times": "8", "values": "as above"}]}]}, "competing_reactions": {"fastest_steps_of_each_reactant_and_ligand": {"Ru(dmbd)(CO)3*": [{"step": "Ru(dmbd)(CO)3* → Ru(CH3C(CH)C(CH2)CH3)(CO)3* + H*", "values": "as above"}, {"step": "Ru(dmbd)(CO)3* → Ru(dmbd)(CO)2* + CO*", "rev-vdW-DF2": [-0.43, 0.2, 10.1, 10.6, 10.9], "r²SCAN+rVV10": [-0.44, 0.17, 10.5, 10.9, 11.1], "optB88-vdW": [-0.41, 0.27, 9.4, 10.0, 10.4], "RPBE": [-0.95, 0.0, 12.6, 12.6, 12.6], "bonds_at_the_saddle": "Ru–C 2.49 Å", "log10_prefactor": 12.4}, {"step": "Ru(dmbd)(CO)3* → Ru(CO)3* + dmbd*", "note": "Its top isn't a converged saddle, but is held where a learned potential's was.", "rev-vdW-DF2": [-0.54, 0.3, 2.7, 4.3], "r²SCAN+rVV10": [-0.63, 1.33, -0.3, 2.1, 3.9], "optB88-vdW": [-0.34, 1.31, -0.1, 2.3, 4.0], "RPBE": [-0.5, 1.12, 1.9, 4.0, 5.4], "log10_prefactor": 13.8}, {"step": "Ru(dmbd)(CO)3* → Ru(dmbd)(CO)3(g)", "rev-vdW-DF2": [3.77, 3.77, -20.1, -13.1, -8.2], "r²SCAN+rVV10": [4.39, 4.39, -26.7, -18.5, -12.8], "optB88-vdW": [3.63, 3.63, -18.7, -11.9, -7.1], "RPBE": [0.92, 0.92, 10.2, 12.0, 13.1], "log10_prefactor": 20.1}], "NH3*": [{"step": "NH3* → NH3(g)", "rev-vdW-DF2": [1.19, 1.19, 3.7, 5.6, 7.0], "r²SCAN+rVV10": [1.3, 1.3, 2.4, 4.6, 6.1], "optB88-vdW": [1.17, 1.17, 3.9, 5.8, 7.2], "RPBE": [0.64, 0.64, 9.5, 10.4, 11.1], "log10_prefactor": 16.1}, {"step": "NH3* + O* → NH2* + OH*", "rev-vdW-DF2": [0.55, 1.15, 1.0, 3.0, 4.4], "r²SCAN+rVV10": [0.57, 1.22, 0.3, 2.4, 3.9], "optB88-vdW": [0.58, 1.14, 1.1, 3.1, 4.5], "RPBE": [0.66, 1.13, 1.2, 3.2, 4.6], "bonds_at_the_saddle": "N–H 2.07 Å, H–O 0.99 Å", "log10_prefactor": 13.1}, {"step": "NH3* → NH2* + H*", "values": "as above"}], "H2*": [{"step": "H2* → 2 H*", "rev-vdW-DF2": [-0.71, 0.04, 13.0, 13.1, 13.1], "r²SCAN+rVV10": [-0.77, 0.02, 13.0, 13.1, 13.1], "optB88-vdW": [-0.67, 0.05, 13.0, 13.1, 13.1], "RPBE": [-0.66, 0.04, 13.0, 13.1, 13.1], "bonds_at_the_saddle": "H–H 1.18 Å", "log10_prefactor": 13.4}, {"step": "H2* → H2(g)", "values": "as above"}], "dmbd*": [{"step": "dmbd* → CH3C(CH)C(CH2)CH3* + H*", "rev-vdW-DF2": [-0.42, 0.22, 11.9, 12.1, 12.3], "r²SCAN+rVV10": [-0.47, 0.22, 11.8, 12.1, 12.3], "optB88-vdW": [-0.37, 0.27, 11.4, 11.7, 11.9], "RPBE": [-0.39, 0.25, 11.5, 11.8, 12.0], "bonds_at_the_saddle": "C–H 1.56 Å", "log10_prefactor": 14.0}, {"step": "dmbd* → dmbd(g)", "rev-vdW-DF2": [2.54, 2.54, -9.0, -4.2, -0.8], "r²SCAN+rVV10": [2.95, 2.95, -13.4, -7.8, -3.9], "optB88-vdW": [2.28, 2.28, -6.2, -1.9, 1.1], "RPBE": [0.68, 0.68, 10.8, 12.2, 13.1], "log10_prefactor": 18.2}], "CO*": [{"step": "CO* → CO(g)", "values": "as above"}, {"step": "CO* → C* + O*", "rev-vdW-DF2": [-0.25, 2.03, -8.7, -5.1, -2.5], "r²SCAN+rVV10": [-0.44, 2.07, -9.1, -5.4, -2.8], "optB88-vdW": [-0.18, 2.13, -9.8, -5.9, -3.2], "RPBE": [0.21, 2.42, -12.9, -8.5, -5.4], "bonds_at_the_saddle": "C–O 1.77 Å", "log10_prefactor": 12.8}]}, "the_precursor_alone": {"about": "One dose and purge of the precursor on the clean face at 400 °C, in rev-vdW-DF2's simulation.", "gases_given_off_less_taken_up_per_nm2": {"H2(g)": 8.7, "CO(g)": 8.7, "Ru(dmbd)(CO)3(g)": -2.9, "C2H2(g)": 0.25}, "left_on_each_nm2": {"CH3C(C)CCH*": 2.7, "C2*": 1.5, "CH*": 0.096, "CHC*": 0.061}, "one_of_its_routes": "Ru(dmbd)(CO)3(g) → Ru(s) + CH3C(C)CCH* + 1/2 C2H2(g) + 3 CO(g) + 5/2 H2(g)", "steps": [{"step": "Ru(dmbd)(CO)3(g) → Ru(dmbd)(CO)3*", "values": "as above"}, {"step": "Ru(dmbd)(CO)3* → Ru(CH3C(CH)C(CH2)CH3)(CO)3* + H*", "values": "as above"}, {"step": "Ru(CH3C(CH)C(CH2)CH3)(CO)3* → Ru(CO)3* + CH3C(CH)C(CH2)CH3*", "values": "as above"}, {"step": "CH3C(CH)C(CH2)CH3* → CH3C(C)C(CH2)CH3* + H*", "values": "as above"}, {"step": "CH3C(C)C(CH2)CH3* → CH3C(C)C(CH)CH3* + H*", "values": "as above"}, {"step": "CH3C(C)C(CH)CH3* → CH3C(C)CCH3* + CH*", "values": "as above"}, {"step": "Ru(CO)3* → Ru(CO)2* + CO*", "values": "as above"}, {"step": "CH3C(C)CCH3* → CH3C(C)CCH2* + H*", "values": "as above"}, {"step": "CH3C(C)CCH2* → CH3C(C)CCH* + H*", "values": "as above"}, {"step": "Ru(CO)2* → Ru(CO)* + CO*", "values": "as above"}, {"step": "Ru(CO)* → Ru* + CO*", "values": "as above"}, {"step": "CO* → CO(g)", "times": "3", "values": "as above"}, {"step": "2 CH* → C2H2*", "times": "1/2", "values": "as above"}, {"step": "C2H2* → C2H2(g)", "times": "1/2", "rev-vdW-DF2": [3.22, 3.22, -17.1, -11.2, -7.1], "r²SCAN+rVV10": [3.5, 3.5, -20.1, -13.7, -9.2], "optB88-vdW": [3.0, 3.0, -14.8, -9.3, -5.5], "RPBE": [2.42, 2.42, -8.7, -4.2, -1.1], "log10_prefactor": 17.1}, {"step": "2 H* → H2*, with no saddle by assumption", "times": "5/2", "values": "as above"}, {"step": "H2* → H2(g)", "times": "5/2", "values": "as above"}, {"step": "Ru* → Ru(s)", "values": "as above"}]}, "by_thermodynamics": {"about": "Each reactant's most favourable overall reaction by itself or with the film, whatever its rate, among the calculated solids and this network's gases, by rev-vdW-DF2's free energy at 300 °C.", "Ru(dmbd)(CO)3": {"reaction": "Ru(dmbd)(CO)3(g) → Ru(s) + 5 C(s) + 3/2 CO2(g) + 5/2 CH4(g)", "electronic energy, and free energy at 200, 300 and 400 °C with each gas at 1 bar, in eV": {"rev-vdW-DF2": [-3.3, -4.96, -5.27, -5.58], "r²SCAN+rVV10": [-3.36, -5.02, -5.33, -5.63], "optB88-vdW": [-3.24, -4.9, -5.21, -5.51], "RPBE": [-2.76, -4.42, -4.73, -5.03]}, "agreement": "The functionals agree on the sign at 300 °C, where they differ by up to 0.60 eV, or 12% of its mean size."}, "NH3": {"reaction": "NH3(g) → 3/2 H2(g) + 1/2 N2(g)", "electronic energy, and free energy at 200, 300 and 400 °C with each gas at 1 bar, in eV": {"rev-vdW-DF2": [0.84, -0.01, -0.12, -0.24], "r²SCAN+rVV10": [0.99, 0.14, 0.03, -0.09], "optB88-vdW": [0.77, -0.08, -0.19, -0.31], "RPBE": [0.8, -0.05, -0.16, -0.28]}, "agreement": "The functionals disagree on the sign at 300 °C, where they differ by up to 0.22 eV, or 176% of its mean size."}, "H2": "none"}, "decomposition_in_the_gas": {"method": "Single points in Gaussian bases in our DFT code, on PBE0-D3(BJ) structures, for the single steps that a search with the learned potential OrbMol-v2 found likeliest. Saddles have transition-state theory's rates, and bonds that break without one a ceiling, from rejoining at every collision. The rates are for 10 Pa of the vapour in 100 Pa of N2, and are forward ones alone, so less is lost where the products rejoin. Surfaces, chains and routes of several steps aren't counted, and can be far faster. Against 5 measured rates of silanes' and aluminium alkyls' eliminations at high pressure, the rates were off by a mean factor of 18.1 in ωB97M-V, 19.8 in PBE0-D3(BJ) and 86.0 in r²SCAN-D4. As free-energy barriers, in ωB97M-V, 8 differences between them of over 0.2 eV (0.68 on average) were 29% off, and 100% had the right sign. So ωB97M-V missed our pass mark (tenfold, with differences under 50% off and 85% right in sign). No transition metal's rate was checked, nor the slowing at low pressure. These rates aren't in the simulation.", "Ru(dmbd)(CO)3": {"fastest_at_400_°C": "Ru(dmbd)(CO)3 → Ru(dmbd)(CO)2 + CO", "log10 of a ceiling on the calculated channels' forward rate per second at 200, 300 and 400 °C": {"ωB97M-V": [0.7, 3.8, 5.8], "PBE0-D3(BJ)": [-1.4, 2.1, 4.5], "r²SCAN-D4": [-1.9, 1.7, 4.2], "ωB97M(2)": [-1.0, 2.4, 4.8], "CCSD(T)": [0.2, 3.4, 5.5]}}, "NH3": {"fastest_at_400_°C": "NH3 → NH2 + H", "log10 of a ceiling on the calculated channels' forward rate per second at 200, 300 and 400 °C": {"ωB97M-V": [-38.2, -29.6, -23.6], "PBE0-D3(BJ)": [-36.8, -28.6, -22.7], "r²SCAN-D4": [-36.3, -28.1, -22.3], "ωB97M(2)": [-38.4, -29.8, -23.8], "CCSD(T)": [-37.9, -29.4, -23.5]}}, "H2": {"fastest_at_400_°C": "H2 → 2 H", "log10 of a ceiling on the calculated channels' forward rate per second at 200, 300 and 400 °C": {"ωB97M-V": [-39.8, -31.6, -25.8], "PBE0-D3(BJ)": [-38.0, -30.1, -24.5], "r²SCAN-D4": [-39.4, -31.3, -25.6], "ωB97M(2)": [-39.8, -31.6, -25.8], "CCSD(T)": [-40.2, -31.9, -26.1]}}}}, "simulated_growth": {"about": "Simulated every 25 °C. Growth is the metal's atoms a nm² in the last cycle, and counts from 0.15. It's unlimited, as in chemical vapour deposition, if it's over 30 or if a dose of the precursor by itself still deposits over a quarter as much after 200 to 1,900 s of it, on the shared steps, which lack any traps or routes that this cycle's add. That deposit may then still be changing, by tenfold or more. What one reactant deposits otherwise is named at about that share, and etching is a net loss of the metal. Such rates assume an endless supply of gas. Self-limited growth needn't be saturated, since the cycle may clear the residues that stop a reactant by itself. A window is where growth is self-limited, the metal's share of the deposit is within 9 at.% of the film's, the precursor doesn't go on depositing with its residues, and no foreign solid is named. One is named only if it's favoured at the end of every dose (in unlimited growth, of the precursor's), among the elements and the incomplete set of compounds, nearly all binary, that were calculated. The face also has to hold over one atom a nm² of each of its foreign elements, even if only in whole ligands, so a solid may be favoured within a window too. Of several, the one that gains most for each of its atoms is named, though another may be more stable. All four functionals put every checked deposition from a halide, a carbonyl or RuO4 too far uphill, by about half of its enthalpy's mean size, so a lack of growth, or etching, may be false even where they agree.", "doubt": "The precursor's carbon has no sink in the model's main runs, so any that stays shuts the face, and limits the growth by assumption. A lack of deposition by the precursor alone, or a window's upper end, is therefore no sign that it's stable. In the other limit, if its carbon can also become graphite with no barrier, which may be too easy, the precursor alone first goes on depositing at 275 °C in rev-vdW-DF2. Only bare C atoms and chains become graphite, so any other fragments can jam the face, and delay that by over 100 K. Whether rev-vdW-DF2 has a window rests on which adsorbates are assumed to crowd each other.", "rev-vdW-DF2": {"outcomes": {"50 to 200 °C": "no growth of Ru, with solid C favoured", "225 to 375 °C": "self-limited growth, with solid C favoured", "400 to 650 °C": "self-limited growth"}, "°C": [100, 150, 200, 250, 300, 350, 400], "Ru in a cycle": [0, 0, 0.1, 0.91, 1.3, 1.8, 2.9], "Ru from the precursor alone, with no sink for its carbon": [0.0057, 0, 0, 0, 0, 0, 0.035], "the same if its residues can form solids": [0.0057, 0, 0, 0, 0, 0, 0.06], "Ru from the precursor alone, if its residues can form solids, and its carbon graphite, with no barrier": [0.013, 0, 0, 0.0069, 3.7, 5.2, 38], "C left in broken ligands by its first dose": [9.9, 16, 17, 18, 17, 17, 17], "at_200_°C_where_the_cycles_give_no_growth": {"left_on_each_nm2": {"N*": 7.2, "CH3C(C)CCH*": 3.0, "CH*": 1.6, "CHC*": 0.16}, "most_limiting_step": "CH3C(C)CCH2* → CH3CC* + CH2C*, in the dose and purge of H2. Its barrier on the bare face is 0.90 eV. Made ten times faster both ways, it raises the growth a few cycles later from 0.1 to 0.43, the most of 28 tried that pile up no residue. Over the last 20 of 200 more cycles the mean growth is 0.44 with that haste, and 0.1 without."}}, "r²SCAN+rVV10": {"outcomes": {"50 to 200 °C": "no growth of Ru, with solid C favoured", "225 to 275 °C": "self-limited growth, with solid C favoured", "300 to 500 °C": "self-limited growth", "525 to 650 °C": "self-limited growth; the precursor by itself deposits more if its residues can form RuC (which is unstable to its elements at 300 °C, and so stands for an impure film)"}, "°C": [100, 150, 200, 250, 300, 350, 400], "Ru in a cycle": [0.0074, 0, 0.11, 1.2, 2.2, 2.5, 2.6], "Ru from the precursor alone, with no sink for its carbon": [0.008, 0, 0, 0, 0, 0, 0.0066], "Ru from the precursor alone, if its residues can form solids, and its carbon graphite, with no barrier": [0.0092, 0, 0, 0, 3.7, 4.0, 9.9], "still_changing_in_the_last_cycle": "125 °C", "C left in broken ligands by its first dose": [10, 12, 18, 18, 18, 17, 17], "at_200_°C_where_the_cycles_give_no_growth": {"left_on_each_nm2": {"N*": 6.5, "CH3C(C)CCH*": 3.1, "H*": 1.7, "CH*": 1.2}, "most_limiting_step": "CH3* + H* → CH4*, in the dose and purge of H2. Its barrier on the bare face is 1.28 eV. Made ten times faster both ways, it raises the growth a few cycles later from 0.11 to 2, the most of 25 tried that pile up no residue. Over the last 20 of 200 more cycles the mean growth is 2 with that haste, and 0.11 without."}}, "optB88-vdW": {"outcomes": {"50 to 175 °C": "no growth of Ru, with solid C favoured", "200 to 375 °C": "self-limited growth, with solid C favoured", "400 to 525 °C": "self-limited growth", "550 to 650 °C": "self-limited growth; the precursor by itself deposits more if its residues can form RuC (which is unstable to its elements at 300 °C, and so stands for an impure film)"}, "°C": [100, 150, 200, 250, 300, 350, 400], "Ru in a cycle": [0, 0, 0.5, 1.1, 1.9, 2.5, 3.0], "Ru from the precursor alone, with no sink for its carbon": [0, 0, 0, 0, 0, 0.011, 0.17], "the same if its residues can form solids": [0, 0, 0, 0, 0, 0.012, 0.24], "Ru from the precursor alone, if its residues can form solids, and its carbon graphite, with no barrier": [0, 0, 0, 0, 3.6, 4.8, 28], "still_changing_in_the_last_cycle": "175 °C", "C left in broken ligands by its first dose": [10, 17, 17, 17, 17, 17, 17], "at_175_°C_where_the_cycles_give_no_growth": {"left_on_each_nm2": {"N*": 7.1, "CH3C(C)CCH*": 3.5, "CH*": 0.22}, "most_limiting_step": "CH3C(C)CCH2* → CH3CC* + CH2C*, in the dose and purge of H2. Its barrier on the bare face is 0.92 eV. Made ten times faster both ways, it raises the growth a few cycles later from 0.0091 to 0.33, the most of 26 tried that pile up no residue. Over the last 20 of 200 more cycles the mean growth is 0.34 with that haste, and 0.0023 without."}}, "RPBE": {"outcomes": {"50 to 200 °C": "no growth of Ru, with solid C favoured", "225 to 550 °C": "self-limited growth, with solid C favoured", "575 to 650 °C": "self-limited growth"}, "°C": [100, 150, 200, 250, 300, 350, 400], "Ru in a cycle": [0, 0.049, 0.12, 0.34, 0.4, 0.24, 0.23], "Ru from the precursor alone, with no sink for its carbon": [0, 0, 0, 0, 0, 0, 0], "Ru from the precursor alone, if its residues can form solids, and its carbon graphite, with no barrier": [0, 0, 0.59, 4.9, 51, 190, 560], "C left in broken ligands by its first dose": [6.9, 11, 12, 11, 8.9, 5.8, 4.1], "at_200_°C_where_the_cycles_give_no_growth": {"left_on_each_nm2": {"C*": 3.9, "N*": 0.27}, "most_limiting_step": "CH2CH* + H* → C2H4*, in the dose and purge of H2. Its barrier on the bare face is 0.58 eV. Made ten times faster both ways, it raises the growth a few cycles later from 0.12 to 0.41, the most of 21 tried that pile up no residue. Over the last 20 of 200 more cycles the mean growth is 0.41 with that haste, and 0.12 without."}}, "rev-vdW-DF2, if every adsorbate crowds every other": {"50 to 250 °C": "no growth of Ru, with solid C favoured", "275 to 425 °C": "self-limited growth, with solid C favoured", "450 °C": "self-limited growth, with solid C favoured; the precursor by itself deposits more if its residues can form RuC (which is unstable to its elements at 300 °C, and so stands for an impure film)", "475 to 650 °C": "unlimited growth, with solid C favoured; the precursor by itself deposits more if its residues can form RuC (which is unstable to its elements at 300 °C, and so stands for an impure film)"}}, "one_simulated_cycle": {"about": "Cycle 4 of rev-vdW-DF2's simulation at 400 °C, on each nm². Only the largest amounts are given.", "doses": [{"dose": "Ru(dmbd)(CO)3", "gases_given_off_less_taken_up": {"CO(g)": 8.6, "H2(g)": 8.6, "Ru(dmbd)(CO)3(g)": -2.9, "C2H2(g)": 0.24, "HCN(g)": 0.14}, "left_after_its_purge": {"N*": 5.2, "CH3C(C)CCH*": 2.7, "C2*": 1.6, "CH*": 0.099, "CHC*": 0.064}}, {"dose": "NH3", "gases_given_off_less_taken_up": {"H2(g)": 26, "NH3(g)": -18, "HCN(g)": 13, "N2(g)": 0.13, "C2H2(g)": 0.056}, "left_after_its_purge": {"N*": 6.5, "CN*": 3.8}}, {"dose": "H2", "gases_given_off_less_taken_up": {"H2(g)": -4.0, "HCN(g)": 3.6, "NH3(g)": 1.4, "CH4(g)": 0.013, "N2(g)": 0.01}, "left_after_its_purge": {"N*": 5.2, "C*": 0.16, "CN*": 0.077}}]}, "simulated_window_up_to_400_°C": {"rev-vdW-DF2": "400 °C", "r²SCAN+rVV10": "300 to 400 °C", "optB88-vdW": "400 °C", "RPBE": "none", "agreement": "The functionals disagree on whether there is one.", "rev-vdW-DF2, if every adsorbate crowds every other": "none", "what the precursor's own deposition leaves of each window if its carbon can also become graphite with no barrier": {"rev-vdW-DF2": "none", "r²SCAN+rVV10": "none", "optB88-vdW": "none"}, "caveat": "Within rev-vdW-DF2's window, a long dose of the precursor by itself favours solid C. It might go on decomposing on that solid, which the model can't show, so a real window may end far lower.", "solids_within_a_cycle": "At 400 °C rev-vdW-DF2 favours solid C after Ru(dmbd)(CO)3, by 1.13 eV an atom. The model keeps such atoms on top, for another dose to remove, so a real film may be less pure, or that solid.", "self-limited growth, without the window's other conditions": {"rev-vdW-DF2": "225 to 400 °C", "r²SCAN+rVV10": "225 to 400 °C", "optB88-vdW": "200 to 400 °C", "RPBE": "225 to 400 °C"}}}